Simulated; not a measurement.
{"formula": "Rb2Mo2O5(C2O4)2·2H2O", "space_group": "P2_1/c", "property": "orbital make-up of the electronic states", "method": {"name": "r²SCAN+U+rVV10 (U = 2.7 eV on Mo), with Löwdin's projections of the states", "program": "our DFT code", "known_error": "In our tests on eleven compounds of Cr to Ni, VASP's U, which acts on other orbitals than our DFT code's, gave the d states 1 to 9 points more of the valence edge, in one made the lowest empty state another band's, and moved the d states' centre up by up to 0.4 eV and the anion's p down by up to 0.6 in the five where those were compared, while another choice of orbitals often changes a share by 10 to 60% of itself."}, "notes": ["Our DFT code projects the states on free atoms' orbitals, made orthogonal by Löwdin's method, and our own script averages over energy, so counts and shares are approximate.", "A shell's centre is the mean energy of the middle 80% of its filled states, over all its element's atoms, and its marks are the means around their 10% and 90% points. Its count includes its share of the bonds, so a formally empty shell has one too.", "Energies are from the valence-band top, and states are counted down to −12 eV, or −17 for Rb 4p. A shell may have gaps between its marks, so its centre is a mean and needn't be a level. Weight in a distant band can pull a mark far out, and the centre too.", "The U lowers the filled states of the shell that it acts on and raises the empty ones, so these figures depend on its size.", "The shares of the highest filled and the lowest empty state are means over any states that are degenerate with them. Those within 0.3 eV can differ, since a flatter band nearby can outweigh that state.", "The rest of the states lies in shells that aren't named, such as most elements' outer s, or in no orbital, as between the atoms. Most metals' empty p shells aren't projected on, so their neighbours' counts and shares take in part of that weight.", "These states are calculated without spin–orbit coupling, which would split Rb 4p.", "The remaining notes are on the crystal's structure and ground state.", "In our tests on oxides, the gap in r²SCAN with a U missed measured ones by 0.5 eV on average, and was about as often too wide as too narrow."], "caution": "Some of these results are doubtful; see the notes after them.", "structure": {"cell": {"a": 7.519, "b": 14.277, "c": 6.64, "beta": 93.18}, "sites": [["Rb", "4e", 0.1922, 0.1332, 0.3573], ["Mo", "4e", 0.1051, 0.6072, 0.6213], ["H", "4e", 0.2572, 0.6796, 0.2641], ["H", "4e", 0.2839, 0.5676, 0.2623], ["C", "4e", 0.4632, 0.6779, 0.7559], ["C", "4e", 0.4885, 0.5705, 0.7386], ["O", "2a", 0, 0, 0], ["O", "4e", 0.0362, 0.196, 0.9524], ["O", "4e", 0.0694, 0.5861, 0.8678], ["O", "4e", 0.2117, 0.6198, 0.3121], ["O", "4e", 0.3062, 0.7057, 0.688], ["O", "4e", 0.3537, 0.5284, 0.6558], ["O", "4e", 0.3716, 0.0346, 0.6945], ["O", "4e", 0.4209, 0.2292, 0.6716]], "relaxed_in": "r²SCAN+U+rVV10 (U = 2.7 eV on Mo)", "starting_structure": "a calculated one from the Materials Project"}, "values": {"filled_shells": {"Rb 4p": {"electrons_per_atom": 6.0, "centre_eV": -7.91, "lower_mark_eV": -8.1, "upper_mark_eV": -7.1}, "Mo 4d": {"electrons_per_atom": 3.4, "centre_eV": -3.93, "lower_mark_eV": -6.4, "upper_mark_eV": -2.7}, "H 1s": {"electrons_per_atom": 0.4, "centre_eV": -7.13, "lower_mark_eV": -8.2, "upper_mark_eV": -4.0}, "C 2p": {"electrons_per_atom": 1.9, "centre_eV": -6.16, "lower_mark_eV": -10.6, "upper_mark_eV": -2.5}, "O 2p": {"electrons_per_atom": 4.7, "centre_eV": -2.96, "lower_mark_eV": -6.8, "upper_mark_eV": -0.6}}, "shares_within_0.3_eV_of_the_valence_band_top_percent": {"O 2p": 84, "C 2p": 7, "H 1s": 1, "the rest": 8}, "shares_within_0.3_eV_of_the_conduction_band_bottom_percent": {"Mo 4d": 63, "O 2p": 31, "C 2p": 2, "the rest": 4}, "shares_of_the_highest_filled_state_percent": {"O 2p": 84, "C 2p": 8, "the rest": 8}, "shares_of_the_lowest_empty_state_percent": {"Mo 4d": 64, "O 2p": 30, "C 2p": 2, "the rest": 4}}, "ground_state": {"method": "r²SCAN+U+rVV10", "program": "our DFT code", "energy_above_hull_meV_per_atom": 92, "magnetic_order": "none"}, "notes_on_the_results": {"notes": ["What a shell has below the lowest energy that is counted, as in the 2s bands of N, O and F, is left out, so its count can be short. That limit may run through a band here, so the marks and centres of C 2p may depend on it.", "The highest energy at which Rb 4p holds most of the states is −7.76 eV, with no empty range between that and the next filled states."]}, "run_times": {"this_property": ["Our DFT code, r²SCAN+U+rVV10 single point with density of states (54 atoms, 48 k-points, 288-point k-mesh for the density of states): 2.2 min on 16 vCPUs (AMD EPYC)."]}}